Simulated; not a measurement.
{"formula": "NaIrIn3", "space_group": "Cmmm", "property": "relaxed structure and formation energy", "method": {"name": "r²SCAN", "program": "dft", "known_error": "On alloys and other crystals with few anions or none in our tests, it missed measured formation enthalpies by 0.05 eV per atom and volumes by 1.5% on average. Its competing phases and elements may have used any of our builds. Put on one zero, their energies agreed within 0.13 meV per atom in nine of ten, but about one magnetic run in fifty ended in another state."}, "notes": ["A learned potential took the relaxation's first steps, and DFT finished it. No distortion of lower symmetry was looked for, except any that an order of spins or orbitals brings, so the crystal may be unstable against one.", "The values with spin–orbit coupling rest on a further run, with no atom moved. All the others leave it out.", "The hull is built from a list of measured and predicted phases of these elements, in the same method. Most of those were relaxed by a learned potential and then loosely by DFT, which in a few left the potential's cell as it was.", "In our tests the cohesive energies of 22 transition metals missed by 0.4 eV per atom on average, and a compound carries its elements' errors in proportion.", "The states at the Fermi level are averaged over about 0.1 eV.", "A label such as In1 counts that element's sites, in the structure's order.", "The formation energy is relative to bcc Na, fcc Ir and tetragonal In.", "Our list of phases has no other structure of this formula, so none was compared."], "structure": {"cell": {"a": 8.618, "b": 12.668, "c": 4.114}, "sites": [["Na", "4i", 0, 0.2926, 0], ["Ir", "4g", 0.3024, 0, 0], ["In", "2a", 0, 0, 0], ["In", "2c", 0.5, 0, 0.5], ["In", "8q", 0.1973, 0.1366, 0.5]], "relaxed_in": "r²SCAN", "before_relaxation": {"source": "a calculated one from the Alexandria database", "space_group": "Cmmm", "cell": {"a": 8.677, "b": 12.71, "c": 4.18}, "sites": [["Na", "4i", 0, 0.2926, 0], ["Ir", "4g", 0.3034, 0, 0], ["In", "2a", 0, 0, 0], ["In", "2c", 0.5, 0, 0.5], ["In", "8q", 0.1962, 0.1363, 0.5]]}}, "values": {"formation_energy_eV_per_atom": -0.248, "energy_above_hull_meV_per_atom": 22, "cohesive_energy_eV_per_atom": 3.33, "band_gap_eV": 0.0, "states_at_fermi_level_per_eV_per_atom": 0.37, "unenhanced_sommerfeld_coefficient_mJ_per_K2_per_mol_of_atoms": 0.86, "density_g_per_cm3": 8.28, "volume_Å3_per_atom": 22.46, "magnetic_order": "none", "formation_energy_with_spin_orbit_eV_per_atom": -0.241, "band_gap_with_spin_orbit_eV": 0.0, "states_at_fermi_level_with_spin_orbit_per_eV_per_atom": 0.39, "dimensions_of_bonding": 3, "is_polar": false, "nearest_neighbours_Å": {"Ir–In": 2.61, "Na–Ir": 3.13}, "neighbours": {"Na": "2 Ir at 3.13 Å and 11 In at 3.32 to 3.71 Å", "Ir": "7 In (1 at 2.61, 2 at 2.67 and 4 at 2.84 Å) and 2 Na at 3.13 Å", "In1": "2 Ir at 2.61 Å (180° apart), 8 In at 3.18 Å and 2 Na at 3.71 Å", "In2": "4 Ir at 2.67 Å, 4 In at 3.13 Å and 4 Na at 3.34 Å", "In3": "2 Ir at 2.84 Å, 6 In at 3.01 to 3.46 Å and 4 Na (2 at 3.32 and 2 at 3.44 Å)"}, "shortest_distances_of_other_pairs_Å": {"Ir–Ir": 3.41}, "lowest_mixture_of_other_formulas": [{"formula": "IrIn2", "space_group": "Fm-3m", "share_of_atoms": 0.6, "formation_energy_eV_per_atom": -0.282, "structure_is_from": "Alexandria"}, {"formula": "NaIn", "space_group": "Fd-3m", "share_of_atoms": 0.4, "formation_energy_eV_per_atom": -0.254, "structure_is_from": "the Materials Project"}], "energy_above_that_mixture_meV_per_atom": 22}, "notes_on_the_results": {"notes": ["The relaxed crystal is itself among the listed phases, one from Alexandria.", "No lower state came from starting with parallel or opposed spins."]}, "run_times": {"relaxation_and_ground_state": ["The learned potential PET-MAD, first guess at the structure, which DFT may not use (10 atoms): 13 s on 4 vCPUs (AMD EPYC).", "r²SCAN single point, 6 runs (10 atoms): from 16 s (54 k-points, spin-polarised) to 33 s (384 k-points) on 4 vCPUs (Intel Xeon), summing to 2.0 min.", "r²SCAN single point, 4 runs (20 atoms, 72 k-points, spin-polarised, light settings): 5 to 11 s each on 16 vCPUs, summing to 33 s.", "r²SCAN relaxation, 2 runs (10 atoms): 25 s (180 k-points, 7 steps) and 27 s (384 k-points, 6 steps) on 16 vCPUs (Intel Xeon).", "r²SCAN single point with band energies (10 atoms, 224 k-points, bands at 183 k-points): 14 s on 16 vCPUs (Intel Xeon).", "r²SCAN single point with density of states (10 atoms, 105 k-points, 840-point k-mesh for the density of states): 22 s on 16 vCPUs (Intel Xeon).", "r²SCAN+SOC single point with density of states (10 atoms, 105 k-points, 840-point k-mesh for the density of states): 39 s on 16 vCPUs (Intel Xeon).", "Together these used 51 vCPU-minutes."]}}